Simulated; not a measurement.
{"formula": "Y8IrAg2", "space_group": "C2/m", "property": "orbital make-up of the electronic states", "method": {"name": "r²SCAN, with Löwdin's projections of the states", "program": "our DFT code", "known_error": "In our tests on 61 crystals, our DFT code and VASP agreed within 0.05 eV on a centre and 1 point on a share nine times in ten, but another choice of orbitals often changes a share by 10 to 60% of itself, and typically moves a centre by 0.1 eV, or by 0.3 for an early metal's d and 0.7 for a metal's p."}, "notes": ["Our DFT code projects the states on free atoms' orbitals, made orthogonal by Löwdin's method, and our own script averages over energy, so counts and shares are approximate.", "A shell's centre is the mean energy of the middle 80% of its filled states, over all its element's atoms, and its marks are the means around their 10% and 90% points. Its count includes its share of the bonds, so a formally empty shell has one too.", "Energies are from the Fermi level, and states are counted down to −12 eV, or −17 for Y 4d. A shell may have gaps between its marks, so its centre is a mean and needn't be a level. Weight in a distant band can pull a mark far out, and the centre too.", "Densities of states are of both spins, and are converged to about 5%, except beside narrow peaks and in dips. Those at the Fermi level are averaged over about 0.1 eV, so beside a steep edge they take in its tail.", "The rest of the states lies in shells that aren't named, such as most elements' outer s, or in no orbital, as between the atoms. Most metals' empty p shells aren't projected on, so their neighbours' counts and shares take in part of that weight.", "The d shell of Y is wide enough to take in part of the neighbours' states, so its weight in the filled states and at the Fermi level can be too high.", "These states are calculated without spin–orbit coupling, which would split Ir 5d."], "caution": "The crystal's structure or ground state is in some doubt; see the notes after the results.", "structure": {"cell": {"a": 17.582, "b": 5.224, "c": 6.825, "beta": 107.49}, "sites": [["Y", "4i", 0.0889, 0, 0.4308], ["Y", "4i", 0.1608, 0, 0.9712], ["Y", "4i", 0.2995, 0, 0.6849], ["Y", "4i", 0.471, 0, 0.2061], ["Ir", "2a", 0, 0, 0], ["Ag", "4i", 0.3163, 0, 0.2799]], "relaxed_in": "r²SCAN", "starting_structure": "a calculated one from the Alexandria database"}, "values": {"filled_shells": {"Y 4d": {"electrons_per_atom": 2.1, "centre_eV": -1.4, "lower_mark_eV": -3.7, "upper_mark_eV": -0.3}, "Ir 5d": {"electrons_per_atom": 8.0, "centre_eV": -2.8, "lower_mark_eV": -3.1, "upper_mark_eV": -2.1}, "Ag 4d": {"electrons_per_atom": 9.7, "centre_eV": -5.23, "lower_mark_eV": -5.3, "upper_mark_eV": -5.1}}, "states_at_the_fermi_level_per_eV_per_atom": 0.65, "mean_states_per_eV_per_atom_in_ranges_from_the_fermi_level": {"−1.5 to 0 eV": 0.8, "−0.3 to 0 eV": 0.79, "0 to 0.3 eV": 0.6, "0 to 1.5 eV": 1.15}, "shares_at_the_fermi_level_percent": {"Y 4d": 77, "Ir 5d": 3, "Ag 4d": 1, "the rest": 19}, "states_at_the_fermi_level_per_eV_per_atom_of_its_element": {"Y 4d": 0.69, "Ir 5d": 0.18, "Ag 4d": 0.043}}, "ground_state": {"method": "r²SCAN", "program": "our DFT code", "energy_above_hull_meV_per_atom": 35, "magnetic_order": "ferromagnetic", "kind_of_order_is_decided_in_this_method": false}, "notes_on_the_results": {"notes": ["Within 1.5 eV of the Fermi level the density of states, per eV and atom and averaged over about 0.1 eV, is highest (1.64) at +1.30 eV. Within 1.5 eV of the Fermi level it is lowest (0.41) at the lower end of that range.", "The remaining notes are on the crystal's structure and ground state.", "The magnetic order is undecided, since a rougher run with opposed spins, which are slight within the atomic spheres, ended near or below parallel spins and wasn't followed up. DFT often gives a metal weak moments that the real one lacks, so this one's may not be real."]}, "run_times": {"this_property": ["Our DFT code, r²SCAN single point with density of states (11 atoms, 294 k-points, 1,690-point k-mesh for the density of states, spin-polarised): 2.5 min on 16 vCPUs (AMD EPYC)."]}}